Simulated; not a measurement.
{"formula": "Ca3NiAl3Sn2", "space_group": "P-62m", "property": "optical response and colour of a metal", "method": {"name": "r²SCAN", "program": "dft", "known_error": "In our tests on 21 metals, its reflectance near 633 nm missed the measured one by 4 percentage points in the median, but by 19 to 28 in copper, TiN and AuAl₂, and in an earlier test by 38 in VN."}, "notes": ["The spectrum is that of independent particles, without local fields or spin–orbit coupling. The free electrons' damping isn't calculated, but taken as 0.1 eV. The transitions between bands are smeared by 0.1 eV, and their lifetimes, which would smooth peaks and dips, are left out.", "A reflectance is a flat surface's at normal incidence, and the colour is that of its mirror reflection in daylight. They and ε are means over polarisations. The film is free-standing and has that mean ε, and the sunlight is AM1.5G. The sphere is far smaller than the wavelength, and a value for a range is a mean over photon energy.", "The lowest plasmon is taken as the first energy at which ε₁ rises through zero with an ε₂ under 2, or under 5 if that zero is sharp. The strongest peak of energy loss can lie far higher. Over 8 eV ε₁ often grazes zero, so the plasmon can be many eV wide, and another zero could have counted. Its energy hasn't been tested against measurement."], "values": {"unscreened_plasma_energy_of_free_electrons_eV": 3.34, "least_unscreened_plasma_energy_over_polarisations_eV": 2.97, "polarisation_of_plasmon_and_onset": "across c", "lowest_plasmon_eV": 13.28, "interband_onset_eV": null, "reflectance_percent": {"450 nm": 47, "550 nm": 55, "633 nm": 59, "650 nm": 57}, "permittivity_at_633_nm": {"ε1": -1.8, "ε2": 26}, "interband_ε2": {"0.5 eV": 8.6, "0.75 eV": 19, "1 eV": 41, "1.25 eV": 33, "1.5 eV": 24, "2 eV": 24, "3 eV": 13, "5 eV": 5.8}, "plasmonic_quality_−ε1/ε2_at_633_nm": 0.07, "colour_CIELAB": {"L*": 79, "a*": 1, "b*": 8, "C*": 8}, "sunlight_absorbed_by_an_opaque_piece_percent": 45, "daylight_through_a_10_nm_film_percent": 24, "width_of_hyperbolic_range_eV": 0.0, "absorption_of_a_small_sphere_in_water_um2_per_um3": {"400 to 700 nm": 17, "700 to 1350 nm": 4.8}, "mean_interband_ε2_from_800_to_2500_nm": 28}, "structure": {"cell": {"a": 7.217, "c": 4.429}, "sites": [["Ca", "3f", 0.4014, 0, 0], ["Ni", "1a", 0, 0, 0], ["Al", "3g", 0.7823, 0, 0.5], ["Sn", "2d", "1/3", "2/3", 0.5]], "relaxed_in": "r²SCAN", "starting_structure": "a guess, made by putting other elements into a known structure and scaling its cell"}, "ground_state": {"method": "r²SCAN", "program": "dft", "energy_above_hull_meV_per_atom": 131, "magnetic_order": "none"}, "notes_on_the_results": {"notes": ["The free electrons' plasma energy is 3.34 eV (3.5 across c and 3.0 along c). The plasmon is given for light polarised across c, where the crystal conducts best. That polarisation's ε₁ first rises through zero at 0.56 eV, but with an ε₂ of 14 that is too damped to count as a plasmon. The lowest zero that is sharp, or has little loss, is the plasmon at 13.28 eV.", "Up to 8 eV, the mean ε₂ of the transitions between bands has a local peak of 45 at 1.1 eV. For light polarised across c, the ε₂ of the transitions between bands is already over 1 at 0.3 eV, the lowest energy that is looked at, so no onset is given. A clear window, in which it stays under 1 just above the plasmon, is looked for only where the plasmon lies under 5 eV.", "At 633 nm, depending on the polarisation, it reflects 60% across c and 56% along c, a contrast of 5 points by the unrounded values.", "The absorption of a small sphere of it in water has no strong, clear peak between 0.5 and 5 eV, but rises to 93 μm² per μm³ by 5 eV. The sphere's plasmon needs ε₁ near −3.5 and a small ε₂.", "From 2.78 eV to 4.17 eV, ε₁ is negative for one polarisation and positive for another, and that is the widest of several such stretches. But to count as hyperbolic it has to be larger in size than ε₂ in both, and no such range is 0.05 eV wide. Within that stretch it comes nearest at 3.85 eV, where ε is −5.8 + 12i across c and 5.7 + 12i along c."]}, "run_times": {"this_property": ["r²SCAN single point with independent-particle optics (9 atoms, 360 k-points, 120 bands, k·p interpolation between the k-points): 98 s on 4 vCPUs (AMD EPYC)."]}}